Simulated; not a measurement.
{"formula": "C8H7ClO", "space_group": "P2_12_12_1", "property": "effective masses", "method": {"name": "r²SCAN+rVV10 without spin–orbit coupling or phonons, as the bare bands' conductivity masses, averaged over each edge's carriers at 300 K", "program": "The DFT code and BoltzTraP2 26.3.1"}, "notes": ["A carrier's mass is the harmonic mean over directions.", "The distance to the next band is the least at one k-point, among the states within 0.1 eV of the edge.", "Values are capped at 50 mₑ. A heavier mass is only rough, and the interpolation's noise can make it far too light.", "The remaining notes are on the crystal's structure and ground state.", "In a crystal of molecules, the gap in r²SCAN+rVV10 was typically 35 to 45% narrower than by G₀W₀ in our tests."], "structure": {"cell": {"a": 3.851, "b": 9.248, "c": 19.352}, "sites": [["C", "4a", 0.0488, 0.123, 0.1358], ["C", "4a", 0.0409, 0.0148, 0.0236], ["C", "4a", 0.105, 0.6108, 0.2153], ["C", "4a", 0.1366, 0.3949, 0.451], ["C", "4a", 0.1268, 0.5032, 0.3373], ["C", "4a", 0.1321, 0.1295, 0.0661], ["C", "4a", 0.2202, 0.3901, 0.3816], ["C", "4a", 0.2214, 0.493, 0.263], ["H", "4a", 0.1237, 0.2126, 0.1687], ["H", "4a", 0.1732, 0.1299, 0.2801], ["H", "4a", 0.1376, 0.7011, 0.8609], ["H", "4a", 0.2098, 0.3081, 0.4856], ["H", "4a", 0.1704, 0.5818, 0.1624], ["H", "4a", 0.2329, 0.7126, 0.229], ["H", "4a", 0.2297, 0.7783, 0.5454], ["O", "4a", 0.1045, 0.6086, 0.7417], ["Cl", "4a", 0.153, 0.0198, 0.9368]], "relaxed_in": "r²SCAN+rVV10", "starting_structure": "a measured one from the Crystallography Open Database"}, "values": {"electron_mass_mₑ": 3.2, "electron_masses_by_direction_mₑ": {"along a": 2.0, "along b": 2.6, "along c": 18}, "electron_density_of_states_mass_mₑ": 3.2, "effective_density_of_conduction_states_at_300_K_per_cm3": 1.4e+20, "conduction_bottom_at": "Γ", "distance_to_the_next_conduction_band_eV": 0.0, "hole_mass_mₑ": 5.5, "hole_masses_by_direction_mₑ": {"along b": 2.4, "along a": 8.9, "along c": "over 50"}, "hole_density_of_states_mass_mₑ": 5.9, "effective_density_of_valence_states_at_300_K_per_cm3": 3.6e+20, "valence_top_at": "Γ", "distance_to_the_next_valence_band_eV": 0.0}, "ground_state": {"method": "r²SCAN+rVV10", "program": "dft", "energy_above_hull_meV_per_atom": 198, "magnetic_order": "none"}, "notes_on_the_results": {"notes": ["Holes, whose edge lies at Γ: 2.35 mₑ along b, 8.86 along a and 87 along c, with a harmonic mean of 5.45. Their density-of-states mass, with all bands and valleys, is 5.92 mₑ. At the edge's own wavevector, the next band lies 0.01 eV lower. Among the states within 0.1 eV of the edge, that vertical distance falls to zero.", "The remaining notes are on the crystal's structure and ground state.", "Its volume ends 7% smaller than in the measured structure from which it began. The calculation leaves out thermal and zero-point expansion."], "on_the_method": {"known_error": "We have no test on crystals of molecules or on bands as narrow as its electrons' and holes', whose masses depend strongly on the functional, and whose real carriers often hop as small polarons."}}, "run_times": {"this_property": ["r²SCAN+rVV10 single point with band energies, 5 runs (68 atoms, 16 k-points): from 48 s (bands at 28 k-points) to 2.3 min (bands at 96 k-points) on 16 vCPUs, summing to 7.6 min.", "BoltzTraP2, band interpolation and Boltzmann transport (68 atoms, 12 bands, 128 irreducible k-points): 5 s on 4 vCPUs (AMD EPYC).", "Together these used 2.0 vCPU-hours."]}}